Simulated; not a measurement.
{"material": "amorphous Ge₄₄Si₂₆Se₃₀", "nominal_atomic_percent": {"Ge": 44.0, "Se": 30.0, "Si": 26.0}, "how_its_cells_were_made": "A learned potential (a NEP) cooled 6 melts of about 100 atoms (starting temperature 1200 K) at 0.7 K/ps, under 0.3 GPa, and another, PET-MAD, annealed them. VASP, in r²SCAN+rVV10 without spin, then relaxed each glass's atoms and volume at 0 K. The melts were cooled under a load, which was chosen to bring six trial glasses near their measured densities. So fast a quench leaves more disorder than a real glass has, and the composition may really crystallise or unmix.", "cell": "Number 3 of 6. One cell's values scatter about the glass's.", "atoms_in_the_cell": {"Ge": 44, "Se": 30, "Si": 26}, "structure": {"method": "A learned potential's quench, last relaxed in r²SCAN+rVV10 by our DFT code.", "cubic_cell_side_angstrom": 13.406, "positions_angstrom": {"Ge": [[5.26, 8.57, 10.3], [2.3, 3.7, 9.52], [10.84, 0.81, 9.62], [3.91, 8.75, 12.37], [12.9, 3.95, 7.48], [1.75, 10.68, 4.35], [5.8, 8.37, 6.86], [7.64, 13.06, 12.97], [4.94, 2.33, 7.25], [5.83, 1.49, 12.96], [7.25, 11.08, 4.16], [9.17, 10.38, 5.41], [10.21, 9.11, 1.8], [13.16, 8.83, 11.62], [0.86, 1.89, 10.3], [8.95, 13.17, 8.56], [7.59, 10.08, 13.08], [6.82, 0.57, 7.63], [4.01, 8.87, 2.66], [0.64, 7.39, 9.74], [7.05, 12.46, 2.09], [4.27, 4.75, 0.62], [12.15, 10.39, 8.68], [9.69, 0.78, 4.77], [10.97, 9.29, 4.14], [3.54, 7.19, 0.87], [12.22, 11.9, 6.71], [5.86, 12.89, 9.63], [7.92, 12.06, 10.61], [12.68, 11.1, 4.45], [4.65, 10.84, 9.4], [12.7, 2.68, 12.02], [12.9, 5.13, 12.04], [1.22, 10.49, 8.34], [3.98, 1.14, 1.13], [4.75, 10.65, 6.94], [8.92, 9.86, 9.94], [10.97, 10.22, 11.54], [10.59, 11.19, 0.39], [11.81, 0.89, 1.5], [5.13, 6.63, 8.65], [1.87, 10.05, 12.01], [11.74, 13.36, 3.69], [12.35, 6.03, 8.65]], "Se": [[4.14, 4.46, 3.17], [11.47, 7.8, 7.31], [5.16, 10.68, 13.24], [6.68, 5.35, 0.33], [1.89, 1.21, 3.84], [10.91, 6.93, 0.93], [1.8, 5.63, 11.05], [8.25, 8.77, 7.05], [10.97, 3.17, 2.0], [2.23, 8.27, 8.27], [4.8, 0.34, 4.71], [11.05, 5.81, 10.61], [12.93, 11.03, 1.39], [5.88, 4.31, 6.26], [8.69, 4.6, 3.93], [1.05, 3.74, 1.38], [2.36, 0.17, 7.2], [1.92, 4.26, 7.26], [12.16, 12.26, 10.54], [1.17, 7.31, 1.58], [9.42, 3.45, 7.52], [7.46, 8.28, 11.42], [7.79, 1.24, 3.15], [7.48, 5.95, 9.25], [4.71, 3.25, 9.78], [8.65, 3.3, 11.31], [7.82, 8.31, 1.69], [6.33, 7.13, 4.68], [12.53, 5.74, 4.18], [2.6, 8.41, 4.6]], "Si": [[8.59, 6.43, 5.48], [13.22, 1.6, 4.71], [3.1, 11.06, 2.38], [9.91, 3.18, 5.26], [2.46, 0.26, 11.03], [2.49, 11.36, 6.51], [6.14, 12.32, 5.92], [4.69, 12.81, 2.6], [4.67, 1.14, 10.87], [12.75, 1.78, 8.52], [9.0, 2.21, 1.32], [0.37, 1.72, 0.49], [12.2, 3.71, 5.2], [2.44, 11.45, 10.17], [9.88, 12.42, 6.5], [1.63, 11.42, 0.55], [0.12, 0.48, 6.77], [10.41, 1.87, 11.72], [6.33, 9.04, 3.34], [7.43, 3.27, 13.3], [10.93, 7.1, 5.19], [2.84, 2.8, 2.45], [12.98, 7.16, 13.39], [9.87, 0.43, 0.09], [7.8, 5.04, 7.24], [2.1, 0.24, 13.35]]}}, "density": {"method": "The volume that VASP's r²SCAN+rVV10 gave after the learned potential's quench.", "known_error": "It was about 4% under the measured density in 32 chalcogenide glasses and films.", "g_per_cm3": 4.34}, "thermal_conductivity": {"method": "Calculated by the harmonic theory of Allen and Feldman, in r²SCAN+rVV10 without spin, by our plane-wave PAW DFT code. That relaxed the cell's atoms again at its volume, to 0.003 eV/Å, and found its force constants by perturbation theory, at 300 eV and Γ. They were interpolated to 4×4×4 wavevectors, with the long-ranged forces of the Born charges. A mode's diffusivity sums its couplings to the others by the heat flux, and we gave that sum's delta function a Gaussian's standard deviation of 0.58 meV, which is four spacings of the lower half of the modes. The modes have Bose–Einstein statistics, and the structure is frozen at every temperature. Anharmonicity, the long free paths of sound waves, any electrons' heat and a film's interfaces are left out.", "known_error": "It usually reads low, and it failed its check on changes. For about 35 chalcogenide glasses and films at room temperature, it gave a median of about 0.75 of the measured value, and 0.6 to 1.15 for eight in ten. Most bulk selenides read about 0.7, as did Ge₂Sb₂Te₅, the best-measured film, while one laboratory's films and two Te-rich glasses mostly read high. It followed the changes among bulk Ge–Ga–Se glasses, but among like tellurides it did worse than assuming none. Other temperatures are unchecked, and many such glasses soften or crystallise below 600 K.", "at_300_k_w_per_m_k": 0.247, "along_x_y_and_z_at_300_k_w_per_m_k": [0.266, 0.234, 0.242], "by_temperature_w_per_m_k": {"100 K": 0.206, "150 K": 0.229, "200 K": 0.239, "250 K": 0.244, "300 K": 0.247, "400 K": 0.251, "500 K": 0.252, "600 K": 0.253}}, "dielectric_response": {"method": "Perturbation theory in r²SCAN+rVV10 by our DFT code, on one shifted k-point, with the ions' part from the harmonic modes at Γ. One soft mode can dominate that part in a cell.", "known_error": "These weren't checked against measurements, and defect levels in a quenched cell's gap can inflate them. In 99 chalcogenide cells the electronic constant was a median 6% above that of a method in VASP, and the static one 9%. In this cell, the program warned that the k-points may be too few for this response.", "electronic_dielectric_constant": 13.8, "static_dielectric_constant": 18.2, "mean_born_charges_e": {"Ge": 0.73, "Se": -1.94, "Si": 1.01}}, "run_times": ["r²SCAN+rVV10 relaxation, perturbation theory with a field and Allen–Feldman sums in our DFT code (100 atoms): 613 s on 16 vCPUs (AMD EPYC)."]}